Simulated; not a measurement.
{"formula": "Ni2Pt3Cu", "space_group": "P4/mmm", "property": "Bader charges", "method": {"name": "r²SCAN, with Bader's analysis of the density", "program": "our DFT code", "known_error": "In our tests on over 100 crystals, our DFT code's and VASP's mean charges of an element differed by 0.01 e in the median, and by about 0.3 e at most, in perchlorates, where our DFT code's match a calculation with all the electrons."}, "notes": ["A Bader charge is not an oxidation state: in a salt it's usually smaller, and in an alloy it also counts how the atoms share the space.", "Our own script averages the atoms' charges, and gives any maximum of the density on a bond between two like atoms of a non-metal or metalloid to those atoms.", "Electrons between the atoms, as in an electride, count as an atom's unless the density has a maximum there.", "The values leave out spin–orbit coupling.", "The remaining notes are on the crystal's structure and ground state.", "r²SCAN can give a metal moments that are too large, or that the real one lacks, and can choose the wrong order."], "values": {"mean_charges_e": {"Ni": 0.46, "Pt": -0.43, "Cu": 0.38}, "mean_basin_volumes_Å3": {"Ni": 9.8, "Pt": 16.6, "Cu": 10.2}}, "structure": {"cell": {"a": 2.726, "c": 10.705}, "sites": [["Ni", "2g", 0, 0, 0.1663], ["Pt", "1c", 0.5, 0.5, 0], ["Pt", "2h", 0.5, 0.5, 0.3295], ["Cu", "1b", 0, 0, 0.5]], "relaxed_in": "r²SCAN", "starting_structure": "a calculated one from the Alexandria database"}, "ground_state": {"method": "r²SCAN", "program": "our DFT code", "energy_above_hull_meV_per_atom": 6, "magnetic_order": "ferromagnetic"}, "run_times": {"this_property": ["Our DFT code, r²SCAN single point with Bader charges (6 atoms, 1,296 k-points, spin-polarised): 74 s on 4 vCPUs (AMD EPYC)."]}}